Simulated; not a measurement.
{"material": "amorphous Si₆₈H₂₃N₉ at 2.137 g/cm³", "family": "covalent amorphous films", "design": {"base": "Si", "second": "H", "second_percent": 23, "third": "N", "third_percent": 9, "fourth": null, "fourth_percent": 0, "packing": 93}, "nominal_atomic_percent": {"H": 23.0, "N": 9.0, "Si": 68.0}, "method": "One cell of this glass, which learned potentials quenched from the melt and DFT then relaxed. One cell's values scatter about the glass's. Springs hindered gas molecules from forming while it was hot, and where there is Si they also hinder any O from bonding to C or H. The density is an input. So fast a quench leaves far more dangling bonds than a real film has, and the composition may really crystallise or unmix. VASP then calculated the cells in r²SCAN+rVV10 at one k-point, without spin. A cell counts as relaxed if no force is over 0.15 eV/Å. A learned potential proposes how the ions follow a strain or a field, and directions in which it slides are pinned. That can leave one cell's modulus a fifth too high. The moduli are Voigt's averages, an upper bound. Neighbours are counted within 0.4 Å of the sum of their covalent radii but not across four-membered rings, and their means are over the atoms other than hydrogen. The mean bond length averages each kind of bond's median, and leaves out bonds to hydrogen. The formation energy is from the elements' crystals and molecules, whose runs had their own cutoff and k-meshes, with no correction. The electrons' responses are plain r²SCAN's. The spectrum is of independent electrons on a finer mesh, with the empty bands raised by HSE06's shift. The index is at 633 nm, from ε∞ in a finite field, with that spectrum's dispersion. A defect's absorption can pull a cell's index below √ε∞.", "check_against_measurements": {"summary": "Against measurements on deposited films, at their measured densities, this method's mean error, and its root-mean-square error in a change, were: Young's modulus 15% high and 31% (9 cases, and 4 with no value); index 31% high and 76% (10 cases, and 7 with no value); dielectric constant κ 4% low and 23% (13 cases, and 1 with no value). Over amorphous materials of all sorts, they were 1% high and 2% for 50 bond lengths, and 1% high and 13% for 53 coordination numbers. The index did no better than predicting no change. No formation energy or thermal conductivity was compared.", "properties": {"Young's modulus": {"bar": "missed, with an error in a change of 31%, against a bar of 22% and 143% for predicting no change", "least_change_taken_as_resolved": "37%"}, "dielectric constant κ": {"bar": "missed, with an error in a change of 23%, against a bar of 15% and 40% for predicting no change", "least_change_taken_as_resolved": "27%"}, "mean bond length": {"bar": "missed, with an error in a change of 2.7% among films, against a bar of 2% and 22% for predicting no change", "least_change_taken_as_resolved": "4%"}, "mean coordination number": {"bar": "missed, with an error in a change of 13% (15% among films), against a bar of 10% and 69% for predicting no change", "least_change_taken_as_resolved": "17%"}}, "failed": {"refractive index": "an error in a change of 76%, against a bar of 3.5% and 18% for predicting no change"}}, "atoms_in_the_cell": {"H": 28, "N": 10, "Si": 81}, "density_g_per_cm3": 2.137, "youngs_modulus_gpa": 91.802, "mean_coordination": 3.912, "mean_bond_length_angstrom": 2.261, "formation_energy_ev_per_atom": 0.056, "pressure_gpa": -0.151, "bulk_modulus_gpa": 57.727, "shear_modulus_gpa": 37.168, "hse06_gap_between_levels_at_gamma_ev": 0.465, "failures": ["It gave no response to a field. Its ε∞ was very uneven or far too large, as a level in the gap can make it, and is left out."], "structure_from_the_learned_potential": {"cubic_cell_side_angstrom": 12.382, "positions_angstrom": {"H": [[11.692, 8.854, 3.336], [8.843, 4.668, 4.948], [6.333, 6.487, 10.75], [11.061, 4.725, 5.559], [8.74, 5.763, 2.54], [10.77, 6.525, 3.68], [8.267, 6.623, 4.401], [9.56, 11.192, 2.846], [6.198, 8.674, 10.703], [8.443, 9.095, 0.126], [3.133, 4.602, 0.67], [10.217, 3.199, 1.998], [11.116, 10.041, 1.281], [9.98, 0.989, 1.971], [7.651, 2.387, 1.812], [8.221, 11.393, 0.89], [8.083, 0.972, 10.893], [7.039, 8.846, 1.382], [10.279, 2.91, 12.157], [11.967, 11.246, 3.1], [9.395, 1.186, 6.809], [3.939, 2.048, 0.599], [9.203, 8.583, 3.341], [10.03, 0.7, 11.901], [11.177, 6.217, 1.365], [6.201, 8.553, 8.657], [0.63, 6.219, 2.883], [8.02, 2.46, 4.996]], "N": [[5.719, 0.083, 10.762], [0.176, 8.656, 8.663], [4.796, 7.847, 1.987], [10.476, 0.603, 4.55], [7.344, 11.737, 0.508], [8.283, 10.783, 10.496], [5.251, 10.591, 2.071], [2.97, 11.834, 10.619], [2.053, 10.294, 0.462], [3.114, 3.719, 8.209]], "Si": [[12.162, 5.346, 8.393], [1.331, 6.931, 11.426], [9.773, 12.341, 6.029], [9.097, 3.333, 5.557], [3.236, 2.288, 9.196], [7.055, 5.216, 10.445], [2.123, 3.447, 5.219], [5.162, 1.733, 6.705], [11.455, 3.438, 2.793], [0.263, 9.985, 3.477], [3.44, 8.828, 8.139], [4.013, 10.73, 3.277], [8.71, 8.016, 4.622], [5.44, 1.775, 10.174], [4.733, 10.93, 7.849], [3.084, 7.602, 2.246], [9.21, 9.516, 11.317], [5.184, 5.719, 4.373], [1.053, 9.275, 11.779], [3.11, 6.866, 4.483], [10.332, 7.709, 6.335], [4.775, 10.061, 5.405], [10.678, 4.125, 11.396], [3.949, 6.644, 8.619], [3.711, 6.941, 10.996], [5.448, 1.666, 4.436], [4.58, 11.215, 10.272], [10.643, 3.678, 9.086], [7.426, 8.826, 7.86], [8.98, 5.737, 11.659], [2.952, 8.76, 5.868], [3.998, 3.681, 6.695], [5.83, 3.6, 11.664], [12.323, 2.186, 8.609], [7.375, 12.091, 11.213], [1.618, 5.617, 5.717], [6.732, 3.517, 1.46], [0.861, 1.229, 12.306], [11.062, 2.25, 4.827], [8.46, 10.713, 8.755], [1.854, 0.081, 5.627], [1.558, 9.438, 9.399], [6.856, 1.86, 8.284], [0.634, 4.566, 11.894], [11.285, 10.209, 12.192], [3.214, 0.345, 7.533], [6.991, 9.253, 5.603], [2.513, 11.911, 12.306], [11.934, 0.061, 9.365], [1.074, 10.167, 5.647], [11.748, 5.891, 6.177], [2.73, 2.902, 3.014], [1.811, 11.737, 9.272], [11.821, 9.328, 7.221], [8.637, 3.381, 7.832], [7.189, 0.364, 3.653], [5.608, 6.31, 2.047], [5.4, 5.595, 6.882], [0.94, 3.067, 1.43], [3.428, 0.665, 3.638], [2.165, 9.741, 2.138], [8.889, 7.094, 8.113], [4.116, 0.688, 1.21], [5.597, 9.142, 1.215], [9.784, 7.49, 10.267], [11.349, 0.077, 11.624], [6.15, 12.029, 1.712], [4.913, 9.059, 11.349], [2.165, 5.2, 8.053], [7.661, 11.467, 5.547], [0.567, 1.992, 6.232], [9.485, 0.269, 3.163], [1.344, 2.688, 10.498], [7.808, 5.639, 1.393], [10.621, 11.179, 7.879], [11.605, 5.776, 2.72], [7.402, 5.283, 8.121], [4.375, 5.262, 0.169], [5.021, 3.631, 3.228], [6.891, 12.008, 7.678], [12.086, 7.289, 9.663]]}}, "structure_relaxed_by_dft": {"cubic_cell_side_angstrom": 12.382, "positions_angstrom": {"H": [[11.569, 8.995, 3.308], [8.846, 4.673, 4.922], [6.343, 6.52, 10.781], [11.067, 4.69, 5.521], [8.801, 5.726, 2.531], [10.724, 6.536, 3.645], [8.175, 6.63, 4.387], [9.519, 11.179, 2.862], [6.29, 8.676, 10.728], [8.454, 9.102, 0.171], [3.099, 4.562, 0.605], [10.19, 3.224, 2.005], [11.176, 10.035, 1.266], [10.036, 0.97, 1.984], [7.633, 2.377, 1.81], [8.214, 11.401, 0.931], [8.095, 0.998, 10.935], [7.034, 8.873, 1.333], [10.313, 2.858, 12.157], [12.085, 11.354, 3.054], [9.459, 1.193, 6.848], [3.949, 2.036, 0.659], [9.133, 8.585, 3.325], [10.017, 0.68, 11.876], [11.249, 6.2, 1.335], [6.229, 8.583, 8.693], [0.633, 6.224, 2.952], [8.005, 2.456, 5.005]], "N": [[5.724, 0.094, 10.79], [0.203, 8.617, 8.629], [4.789, 7.846, 1.963], [10.479, 0.603, 4.561], [7.341, 11.759, 0.548], [8.285, 10.794, 10.526], [5.23, 10.575, 2.073], [2.97, 11.808, 10.637], [2.05, 10.283, 0.453], [3.082, 3.709, 8.195]], "Si": [[12.133, 5.344, 8.383], [1.351, 6.945, 11.391], [9.784, 12.341, 6.053], [9.088, 3.342, 5.548], [3.238, 2.291, 9.207], [7.041, 5.236, 10.451], [2.129, 3.468, 5.198], [5.202, 1.772, 6.753], [11.44, 3.448, 2.789], [0.254, 10.026, 3.441], [3.487, 8.829, 8.108], [3.953, 10.696, 3.243], [8.656, 8.016, 4.614], [5.444, 1.787, 10.194], [4.767, 10.937, 7.875], [3.027, 7.496, 2.094], [9.195, 9.511, 11.339], [5.137, 5.749, 4.367], [1.071, 9.283, 11.729], [3.056, 6.898, 4.411], [10.31, 7.682, 6.31], [4.749, 10.128, 5.439], [10.698, 4.079, 11.396], [3.934, 6.634, 8.595], [3.751, 6.956, 10.991], [5.437, 1.665, 4.466], [4.592, 11.221, 10.284], [10.641, 3.662, 9.085], [7.448, 8.84, 7.891], [8.995, 5.701, 11.649], [2.946, 8.752, 5.846], [3.972, 3.663, 6.679], [5.824, 3.624, 11.673], [12.319, 2.177, 8.587], [7.387, 12.112, 11.253], [1.621, 5.642, 5.7], [6.733, 3.527, 1.471], [0.844, 1.221, 12.295], [11.058, 2.261, 4.818], [8.469, 10.728, 8.777], [1.868, 0.063, 5.7], [1.589, 9.408, 9.349], [6.903, 1.876, 8.325], [0.663, 4.558, 11.875], [11.292, 10.181, 12.166], [3.249, 0.39, 7.597], [6.969, 9.275, 5.632], [2.496, 11.901, 12.323], [11.948, 0.046, 9.351], [1.059, 10.153, 5.632], [11.732, 5.865, 6.153], [2.729, 2.893, 2.992], [1.811, 11.693, 9.283], [11.817, 9.302, 7.202], [8.646, 3.4, 7.831], [7.2, 0.384, 3.678], [5.652, 6.344, 2.036], [5.385, 5.571, 6.842], [0.916, 3.061, 1.414], [3.401, 0.638, 3.726], [2.148, 9.667, 2.127], [8.89, 7.082, 8.114], [4.084, 0.667, 1.264], [5.582, 9.141, 1.195], [9.781, 7.488, 10.274], [11.338, 0.055, 11.609], [6.145, 12.012, 1.764], [4.974, 9.059, 11.317], [2.133, 5.206, 8.044], [7.667, 11.487, 5.568], [0.571, 2.01, 6.217], [9.493, 0.263, 3.169], [1.322, 2.667, 10.483], [7.843, 5.642, 1.398], [10.631, 11.146, 7.878], [11.613, 5.787, 2.724], [7.386, 5.284, 8.122], [4.356, 5.261, 0.209], [4.997, 3.644, 3.246], [6.916, 12.038, 7.704], [12.072, 7.273, 9.648]]}}, "run_times": ["melt and quenches on learned NEPs in LAMMPS, and an anneal on PET-MAD-S 1.6, 6 runs (118 to 119 atoms): 5,332 to 7,005 s each on 4 vCPUs (AMD EPYC).", "r²SCAN+rVV10 relaxation in VASP, 6 runs (118 to 119 atoms): 425 to 1,588 s each on 16 vCPUs (AMD EPYC).", "r²SCAN response to a field in VASP, 4 runs (118 to 119 atoms): 1,915 to 3,576 s each on 16 vCPUs (AMD EPYC).", "r²SCAN+rVV10 force constants in VASP, 4 runs (118 to 119 atoms): 1,001 to 1,792 s each on 16 vCPUs (AMD EPYC, Intel Xeon).", "r²SCAN+rVV10 elastic constants in VASP, 6 runs (118 to 119 atoms): 922 to 2,172 s each on 16 vCPUs (AMD EPYC, Intel Xeon).", "HSE06 levels in VASP, 4 runs (118 to 119 atoms): 107 to 342 s each on 16 vCPUs (AMD EPYC).", "r²SCAN optical spectrum in VASP, 4 runs (118 to 119 atoms): 1,081 to 1,395 s each on 16 vCPUs (AMD EPYC)."]}